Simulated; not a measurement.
{"formula": "Tl2ReCl5F", "space_group": "I4mm", "property": "orbital make-up of the electronic states", "method": {"name": "r²SCAN+rVV10, with Löwdin's projections of the states", "program": "our DFT code", "known_error": "In our tests on 61 crystals, our DFT code and VASP agreed within 0.05 eV on a centre and 1 point on a share nine times in ten, but another choice of orbitals often changes a share by 10 to 60% of itself, and typically moves a centre by 0.1 eV, or by 0.3 for an early metal's d and 0.7 for a metal's p."}, "notes": ["Our DFT code projects the states on free atoms' orbitals, made orthogonal by Löwdin's method, and our own script averages over energy, so counts and shares are approximate.", "A shell's centre is the mean energy of the middle 80% of its filled states, over all its element's atoms, and its marks are the means around their 10% and 90% points. Its count includes its share of the bonds, so a formally empty shell has one too.", "What a shell has below the lowest energy that is counted, as in the 2s bands of N, O and F, is left out, so its count can be short.", "Energies are from the valence-band top, and states are counted down to −12 eV, or −17 for Tl 6s. A shell may have gaps between its marks, so its centre is a mean and needn't be a level. Weight in a distant band can pull a mark far out, and the centre too.", "The shares of the highest filled and the lowest empty state are means over any states that are degenerate with them. Those within 0.3 eV can differ, since a flatter band nearby can outweigh that state.", "The rest of the states lies in shells that aren't named, such as most elements' outer s, or in no orbital, as between the atoms. Most metals' empty p shells aren't projected on, so their neighbours' counts and shares take in part of that weight.", "These states are calculated without spin–orbit coupling, which would split Re 5d and Tl 6p.", "The remaining notes are on the crystal's structure and ground state.", "Without a U, the gap in r²SCAN+rVV10 of a compound with moments on an open d shell can be several times too narrow.", "With spin–orbit coupling a gap in r²SCAN+rVV10 is usually too narrow, so it needn't be nearer the real one than the gap without.", "The magnetic orders were compared without spin–orbit coupling, which is strong on Re, and can change which is lowest.", "r²SCAN+rVV10 can choose the wrong magnetic order, or give one to a crystal that really has none."], "structure": {"cell": {"a": 6.859, "c": 9.48}, "sites": [["Tl", "4b", 0, 0.5, 0], ["Re", "2a", 0, 0, 0.2486], ["Cl", "2a", 0, 0, 0.4957], ["Cl", "8c", 0.243, 0.243, 0.2472], ["F", "2a", 0, 0, 0.0429]], "relaxed_in": "r²SCAN+rVV10", "starting_structure": "a calculated one from the Alexandria database"}, "values": {"filled_shells": {"Tl 6s": {"electrons_per_atom": 2.0, "centre_eV": -3.85, "lower_mark_eV": -5.7, "upper_mark_eV": -1.7}, "Tl 6p": {"electrons_per_atom": 0.5, "centre_eV": -3.46, "lower_mark_eV": -5.3, "upper_mark_eV": -1.2}, "Re 5d": {"electrons_per_atom": 4.9, "centre_eV": -3.26, "lower_mark_eV": -5.7, "upper_mark_eV": -0.2}, "Cl 3p": {"electrons_per_atom": 5.3, "centre_eV": -3.18, "lower_mark_eV": -5.3, "upper_mark_eV": -1.7}, "F 2p": {"electrons_per_atom": 5.5, "centre_eV": -4.53, "lower_mark_eV": -6.0, "upper_mark_eV": -2.6}}, "shares_within_0.3_eV_of_the_valence_band_top_percent": {"Re 5d": 56, "Cl 3p": 30, "F 2p": 8, "Tl 6p": 3, "Tl 6s": 2, "the rest": 1}, "shares_within_0.3_eV_of_the_conduction_band_bottom_percent": {"Re 5d": 75, "Cl 3p": 17, "Tl 6p": 4, "F 2p": 1, "the rest": 2}, "shares_of_the_highest_filled_state_percent": {"Re 5d": 57, "Cl 3p": 32, "F 2p": 8, "Tl 6p": 1, "the rest": 1}, "shares_of_the_lowest_empty_state_percent": {"Re 5d": 76, "Cl 3p": 15, "Tl 6p": 6, "the rest": 3}}, "ground_state": {"method": "r²SCAN+rVV10", "program": "our DFT code", "energy_above_hull_meV_per_atom": 20, "magnetic_order": "antiferromagnetic"}, "run_times": {"this_property": ["Our DFT code, r²SCAN+rVV10 single point with density of states (18 atoms, 48 k-points, 384-point k-mesh for the density of states, spin-polarised): 96 s on 16 vCPUs (Intel Xeon)."]}}